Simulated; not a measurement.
{"material": "amorphous SiO₂/largely crystalline HfO₂ with an oxide layer of 75% Be and 25% Mg", "family": "dipole layers between amorphous silica and largely crystalline hafnia", "design": {"dopant": "Be", "codopant": "Mg", "share": 25}, "added_cations_1e14_per_cm2": {"Be": 5.44, "Mg": 1.81}, "method": "Learned potentials made this structure. NEP89 quenched the two films, and PET-MAD relaxed them, and then, with every mass set to 25 u, melted the middle of the stack at 5000 K, held it at 3200 K for 4.5 ps, cooled it to 1400 K in 9 ps and then to 100 K, and relaxed it. r²SCAN at 500 eV (PAW, Γ point, dipole correction) then relaxed it for up to 12 steps, towards 0.12 eV/Å. Atoms tagged 0 stayed where the potentials put them, and those tagged 2 moved as one body. The undoped stacks' and crystalline oxides' values were calculated beforehand in the DFT code, with the same PAW files. A threshold shift is the vacuum step of a blank, which is the same stack with a layer of HfO₂, less this stack's.", "check_against_measurements": "This method missed its check: for six elements, differences between mean shifts were 0.32 V off, where 0.25 was allowed and predicting no change gives 0.44. That supports a large change's direction, and not its size. The other quantities are unchecked. No measured shift was compared for Be.", "limits": "There is no silicon channel, gate metal or fixed charge, and the layer was put at the interface by hand. The potentials have no explicit long-range electrostatics. PET-MAD's energies favour large dipoles more than r²SCAN's do, so it probably exaggerates differences between layers. The slab's free faces can set its gap. The melt's height is fixed by an assumed volume for each oxide, which the added thickness mostly repeats.", "note": "This is one small glass. Its step scatters from glass to glass by 0.6 to 1.2 V, depending on the layer, so only the mean of many is a prediction. A state's shares are as the DFT code divides it among the atoms, and another division would give other shares.", "zero_of_the_shifts": "The blank only adds HfO₂ to HfO₂, which should shift nothing, yet its vacuum step lies 0.26 ± 0.05 V from that of the stack with no layer, for an unknown cause. So the zero of these shifts is unsure by about that much, and those from the blank were mostly more negative than the measured ones.", "threshold_shift_of_all_cells_V": {"mean": 0.016, "standard_error": 0.08, "cells": 127, "mean_from_the_stack_with_no_layer": 0.277}, "r2SCAN": {"vacuum_step_hafnia_less_silica_eV": -0.727, "slab_gap_eV": 4.272, "highest_filled_state_shares": {"O": 0.94, "Si": 0.0, "Hf": 0.03, "Mg": 0.01, "Be": 0.02}, "lowest_empty_state_shares": {"O": 0.39, "Si": 0.0, "Hf": 0.6, "Mg": 0.0, "Be": 0.01}, "threshold_shift_V": -0.899, "largest_force_left_eV_per_angstrom": 0.096, "dopants": {"Be": {"effective_coordination_number": 3.23, "oxygen_bond_angstrom": 1.572, "share_of_its_oxygens_on_Si": 0.47, "share_of_its_oxygens_on_Hf": 0.6}, "Mg": {"effective_coordination_number": 3.76, "oxygen_bond_angstrom": 2.058, "share_of_its_oxygens_on_Si": 0.14, "share_of_its_oxygens_on_Hf": 0.86}}, "Si_O_Si_bridges": 42, "oxygens_on_one_Si": 12, "O_O_bonds": 0}, "structure_from_the_learned_potentials": {"cell_angstrom": [10.5, 10.5, 28.0], "elements": "O Si O O O O O O O O O O O Si Si Si O O Si Si O O O O Si Si O Si Si O Si O Si O O O O Si O Si Si O O O Si O O O O O Si O O O O O O O Si O Si O Si O O Si Si Si Si O O O O Hf O O O Hf O O O Hf O O Hf O O Hf Hf O O Hf O O O O Hf O O O O Hf Hf O Hf O Hf Hf O Hf O O O Hf O O Hf O O Hf O O O Hf Hf O Hf O O O O Hf Hf O O Hf O O O O O Hf O O O Mg Be O Be O Be O O O Be O O Mg Be Be", "tags": "1001100011101111001100100000111001101100011111010110100111100001110011001211212221112211222111111221212222212112122211212211211122122112211122211111111111111111", "positions_angstrom": [[5.927, 9.532, 13.516], [8.002, 7.991, 6.276], [7.133, 3.147, 7.647], [7.779, 6.72, 9.712], [0.808, 5.857, 10.432], [8.863, 3.274, 5.74], [6.727, 7.056, 5.89], [1.797, 2.548, 8.726], [0.399, 8.125, 14.284], [5.096, 6.613, 13.239], [2.617, 8.033, 9.801], [3.029, 1.208, 6.812], [8.239, 8.775, 15.004], [5.629, 10.052, 11.985], [10.344, 4.693, 11.074], [9.761, 8.545, 15.426], [7.755, 9.486, 5.615], [6.931, 1.698, 5.39], [3.521, 6.454, 12.978], [1.504, 1.387, 14.11], [6.109, 5.636, 8.022], [7.339, 0.576, 7.751], [0.355, 3.239, 10.61], [2.779, 5.827, 8.628], [5.842, 5.8, 6.435], [6.678, 1.872, 8.518], [9.803, 2.257, 8.195], [6.895, 0.259, 6.192], [4.099, 8.714, 9.679], [10.401, 9.786, 16.225], [1.625, 8.951, 13.501], [10.271, 7.116, 8.408], [10.006, 3.238, 6.877], [0.822, 1.392, 12.621], [7.193, 3.174, 12.281], [5.298, 10.439, 6.194], [6.165, 4.983, 10.512], [7.368, 3.962, 10.862], [10.113, 4.796, 7.322], [2.876, 5.554, 7.028], [8.895, 7.682, 9.066], [7.0, 2.4, 10.067], [8.79, 4.561, 10.507], [4.395, 9.437, 11.109], [8.342, 9.019, 11.61], [9.256, 10.254, 12.208], [8.03, 8.326, 7.861], [3.185, 6.074, 11.415], [1.516, 6.285, 6.443], [0.27, 1.787, 15.095], [0.241, 0.191, 11.697], [4.183, 9.732, 8.36], [6.97, 9.745, 11.088], [0.881, 2.665, 6.227], [4.234, 6.1, 6.305], [9.261, 8.639, 10.301], [5.422, 1.134, 12.082], [1.17, 9.386, 12.009], [2.306, 6.437, 10.074], [3.01, 3.944, 6.835], [10.464, 6.344, 6.984], [6.355, 4.455, 5.62], [4.367, 0.51, 7.398], [2.815, 7.881, 13.413], [0.298, 0.701, 10.147], [6.257, 6.275, 9.481], [2.219, 2.569, 7.146], [7.271, 3.165, 6.034], [0.4, 2.157, 9.434], [5.203, 7.493, 9.595], [9.401, 7.14, 5.977], [5.075, 1.674, 8.3], [9.503, 4.753, 17.093], [9.174, 10.184, 22.182], [3.984, 1.75, 18.974], [5.731, 3.327, 17.419], [5.673, 8.72, 20.788], [9.11, 6.357, 18.282], [2.173, 0.943, 20.602], [2.174, 3.468, 20.79], [7.424, 0.977, 22.557], [6.669, 7.388, 14.172], [0.759, 4.34, 14.882], [8.768, 3.52, 14.558], [7.422, 7.602, 21.078], [3.922, 6.228, 22.549], [7.351, 5.937, 15.322], [7.542, 4.214, 16.263], [2.174, 10.185, 22.183], [3.925, 9.036, 22.609], [9.172, 0.937, 20.599], [5.746, 1.129, 18.295], [7.751, 10.288, 17.402], [0.383, 10.296, 18.724], [2.384, 7.477, 16.691], [7.746, 7.825, 18.767], [6.774, 10.316, 15.314], [3.924, 0.978, 22.553], [2.174, 8.718, 20.791], [5.72, 8.406, 15.778], [5.674, 6.194, 20.597], [2.601, 5.982, 18.521], [3.923, 2.353, 21.082], [9.173, 3.463, 20.793], [5.674, 4.937, 22.178], [7.42, 3.787, 22.608], [3.922, 7.604, 21.08], [0.496, 3.308, 16.738], [7.422, 9.036, 22.605], [4.29, 8.293, 17.242], [7.417, 5.228, 18.202], [0.425, 3.784, 22.608], [2.768, 9.848, 17.575], [5.674, 10.186, 22.182], [9.175, 8.715, 20.79], [0.421, 6.226, 22.558], [9.182, 0.992, 18.362], [3.678, 7.668, 19.066], [9.177, 6.187, 20.597], [2.15, 1.086, 18.439], [2.168, 6.192, 20.599], [3.924, 3.787, 22.608], [9.04, 2.22, 16.762], [0.997, 8.764, 17.588], [0.423, 7.598, 21.083], [0.513, 7.239, 18.914], [5.48, 4.914, 18.652], [5.375, 0.889, 16.267], [0.424, 9.034, 22.61], [7.423, 6.228, 22.549], [6.254, 3.335, 14.899], [2.173, 4.936, 22.181], [7.422, 2.35, 21.083], [3.66, 4.524, 19.229], [2.264, 2.268, 16.883], [0.424, 2.35, 21.082], [5.673, 3.47, 20.788], [7.466, 1.946, 19.01], [4.621, 6.177, 17.395], [0.368, 2.334, 18.766], [5.676, 0.944, 20.601], [9.174, 4.935, 22.182], [0.421, 0.975, 22.554], [5.572, 9.549, 18.285], [2.838, 5.376, 14.002], [4.59, 2.635, 15.703], [9.996, 4.26, 13.966], [2.673, 2.547, 14.201], [6.487, 1.971, 11.578], [7.859, 1.241, 14.474], [7.375, 2.849, 13.943], [10.269, 4.86, 12.633], [7.93, 7.799, 12.576], [1.598, 4.96, 17.191], [2.135, 4.015, 14.165], [2.03, 10.326, 14.307], [9.971, 7.368, 16.569], [1.485, 6.131, 15.514], [9.155, 1.952, 15.129], [7.065, 9.06, 18.158]]}, "structure_after_r2SCAN": {"cell_angstrom": [10.5, 10.5, 28.0], "elements": "O Si O O O O O O O O O O O Si Si Si O O Si Si O O O O Si Si O Si Si O Si O Si O O O O Si O Si Si O O O Si O O O O O Si O O O O O O O Si O Si O Si O O Si Si Si Si O O O O Hf O O O Hf O O O Hf O O Hf O O Hf Hf O O Hf O O O O Hf O O O O Hf Hf O Hf O Hf Hf O Hf O O O Hf O O Hf O O Hf O O O Hf Hf O Hf O O O O Hf Hf O O Hf O O O O O Hf O O O Mg Be O Be O Be O O O Be O O Mg Be Be", "tags": "1001100011101111001100100000111001101100011111010110100111100001110011001211212221112211222111111221212222212112122211212211211122122112211122211111111111111111", "positions_angstrom": [[5.959, 9.622, 13.422], [8.002, 7.991, 6.276], [7.133, 3.147, 7.647], [7.77, 6.746, 9.726], [0.814, 5.884, 10.376], [8.863, 3.274, 5.74], [6.727, 7.056, 5.89], [1.797, 2.548, 8.726], [0.442, 8.233, 14.14], [5.152, 6.707, 13.151], [2.606, 8.057, 9.761], [3.029, 1.208, 6.812], [8.266, 8.932, 14.826], [5.642, 10.122, 11.903], [10.308, 4.743, 10.978], [9.781, 8.693, 15.248], [7.755, 9.486, 5.615], [6.931, 1.698, 5.39], [3.578, 6.548, 12.921], [1.519, 1.504, 13.998], [6.109, 5.636, 8.022], [7.339, 0.576, 7.751], [0.364, 3.279, 10.599], [2.779, 5.827, 8.628], [5.842, 5.8, 6.435], [6.678, 1.872, 8.518], [9.803, 2.257, 8.195], [6.895, 0.259, 6.192], [4.095, 8.72, 9.664], [10.428, 9.95, 16.012], [1.69, 9.058, 13.395], [10.271, 7.116, 8.408], [10.006, 3.238, 6.877], [0.804, 1.458, 12.532], [7.239, 3.224, 12.216], [5.298, 10.439, 6.194], [6.162, 4.99, 10.491], [7.389, 3.983, 10.784], [10.113, 4.796, 7.322], [2.876, 5.554, 7.028], [8.895, 7.682, 9.066], [7.008, 2.412, 10.044], [8.793, 4.544, 10.313], [4.407, 9.457, 11.076], [8.344, 9.084, 11.544], [9.277, 10.283, 12.174], [8.03, 8.326, 7.861], [3.198, 6.123, 11.381], [1.516, 6.285, 6.443], [0.299, 1.935, 14.986], [0.245, 0.233, 11.641], [4.183, 9.732, 8.36], [6.99, 9.836, 11.001], [0.881, 2.665, 6.227], [4.234, 6.1, 6.305], [9.273, 8.682, 10.253], [5.398, 1.197, 11.987], [1.228, 9.465, 11.901], [2.307, 6.466, 10.052], [3.01, 3.944, 6.835], [10.464, 6.344, 6.984], [6.355, 4.455, 5.62], [4.367, 0.51, 7.398], [2.879, 7.986, 13.333], [0.262, 0.727, 10.096], [6.252, 6.288, 9.477], [2.219, 2.569, 7.146], [7.271, 3.165, 6.034], [0.396, 2.189, 9.429], [5.191, 7.496, 9.577], [9.401, 7.14, 5.977], [5.075, 1.674, 8.3], [9.537, 4.937, 16.944], [9.181, 10.404, 21.987], [3.988, 1.959, 18.786], [5.735, 3.519, 17.278], [5.68, 8.941, 20.593], [9.109, 6.547, 18.116], [2.18, 1.164, 20.407], [2.181, 3.689, 20.595], [7.431, 1.198, 22.362], [6.71, 7.505, 14.099], [0.773, 4.5, 14.703], [8.797, 3.647, 14.451], [7.43, 7.822, 20.883], [3.929, 6.448, 22.354], [7.413, 6.072, 15.239], [7.571, 4.329, 16.167], [2.181, 10.406, 21.988], [3.932, 9.256, 22.414], [9.179, 1.158, 20.404], [5.75, 1.345, 18.127], [7.773, 10.459, 17.222], [0.386, 10.483, 18.537], [2.391, 7.67, 16.511], [7.725, 8.014, 18.579], [6.798, 10.475, 15.193], [3.931, 1.198, 22.358], [2.181, 8.939, 20.596], [5.801, 8.561, 15.691], [5.681, 6.415, 20.402], [2.61, 6.193, 18.336], [3.93, 2.573, 20.888], [9.18, 3.684, 20.598], [5.681, 5.158, 21.984], [7.428, 4.008, 22.413], [3.929, 7.825, 20.885], [0.508, 3.496, 16.594], [7.43, 9.256, 22.41], [4.286, 8.518, 17.07], [7.453, 5.368, 18.091], [0.432, 4.005, 22.413], [2.768, 10.058, 17.379], [5.682, 10.407, 21.987], [9.182, 8.935, 20.595], [0.428, 6.446, 22.363], [9.186, 1.17, 18.205], [3.672, 7.896, 18.876], [9.184, 6.408, 20.402], [2.17, 1.285, 18.25], [2.175, 6.413, 20.404], [3.931, 4.008, 22.413], [9.036, 2.405, 16.618], [1.001, 8.965, 17.4], [0.43, 7.819, 20.888], [0.522, 7.434, 18.728], [5.488, 5.144, 18.484], [5.384, 1.072, 16.092], [0.431, 9.255, 22.415], [7.43, 6.449, 22.354], [6.29, 3.484, 14.779], [2.18, 5.157, 21.986], [7.429, 2.571, 20.888], [3.675, 4.745, 19.058], [2.307, 2.492, 16.716], [0.431, 2.57, 20.887], [5.68, 3.69, 20.593], [7.48, 2.144, 18.822], [4.635, 6.399, 17.229], [0.38, 2.519, 18.578], [5.683, 1.164, 20.406], [9.181, 5.156, 21.987], [0.428, 1.196, 22.359], [5.571, 9.767, 18.108], [2.909, 5.485, 13.956], [4.602, 2.83, 15.563], [9.979, 4.414, 13.85], [2.676, 2.673, 14.03], [6.487, 2.034, 11.554], [7.898, 1.38, 14.339], [7.418, 2.967, 13.858], [10.102, 5.019, 12.504], [7.926, 7.85, 12.475], [1.612, 5.15, 17.024], [2.159, 4.141, 14.052], [2.078, 10.446, 14.189], [9.967, 7.542, 16.408], [1.493, 6.301, 15.358], [9.183, 2.101, 15.006], [7.045, 9.242, 17.957]]}, "run_times": ["melt and quench of 2 cells with the learned potential PET-MAD, 64 runs (160 atoms): 1,995 to 9,053 s each on 4 vCPUs (AMD EPYC, Intel Xeon).", "r²SCAN relaxation, 128 runs (160 atoms): 138 to 1,126 s each on 16 vCPUs (AMD EPYC, Intel Xeon).", "HSE06 single point, 4 runs (160 atoms): 583 to 738 s each on 16 vCPUs (Intel Xeon)."]}